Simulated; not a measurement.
{"formula": "CuGaO2", "space_group": "R-3m", "property": "Seebeck coefficient against doping and temperature", "of": {"carriers": "holes"}, "method": {"name": "Boltzmann equation at a constant relaxation time, on HSE06's bands with spin–orbit coupling, as our own script fitted them to its levels and r²SCAN's", "program": "The DFT code and BoltzTraP2 26.3.1", "known_error": "In our only tests with gaps over 1 eV in r²SCAN, on three oxides and TiCoSb, whose gaps reach 2.2 eV, it fell short of all 14 measured coefficients, typically by a third."}, "notes": ["BoltzTraP2 interpolated the bands from 488 k-points that symmetry leaves distinct, and misses further points near the edges by about 1 meV.", "Each mass is that of one parabolic band with as many holes and the same conductivity or Seebeck coefficient.", "The values without an axis are for grains of all orientations side by side.", "While one sign of carrier conducts, the coefficient depends on how the relaxation time changes with energy, and not on its length. The second set of values has scattering in proportion to the density of states, which in doped crystals missed measurements by more, nearly always falling short, and sometimes had the wrong sign.", "Doping only moves the Fermi level in the static crystal's bands, which is crude at 10²¹ per cm³. Phonon drag and polarons are left out, and whether the crystal can be so doped or so heated isn't calculated.", "The remaining notes are on the crystal's structure and ground state.", "r²SCAN puts Cu's and Ag's filled d levels too high, so such a compound's gap is typically 0.8 to 1.5 eV too narrow, and can close."], "caution": "Some of these results are doubtful; see the notes after them.", "values": {"net_doping_per_cm3": [1e+18, 1e+19, 1e+20, 1e+21], "seebeck_coefficient_microvolt_per_K": {"300 K": [783, 584, 386, 190], "600 K": [840, 641, 443, 244], "900 K": [866, 668, 469, 269]}, "seebeck_coefficient_with_scattering_by_density_of_states_microvolt_per_K": {"300 K": [770, 572, 374, 183], "600 K": [843, 645, 447, 250], "900 K": [887, 689, 491, 293]}, "seebeck_coefficient_by_axis_microvolt_per_K": {"a": {"300 K": [785, 587, 389, 193], "600 K": [844, 646, 447, 248], "900 K": [870, 672, 474, 274]}, "c": {"300 K": [767, 569, 371, 174], "600 K": [813, 614, 416, 215], "900 K": [832, 633, 434, 233]}}, "conductivity_over_relaxation_time_1e18_per_ohm_m_s": {"300 K": [0.014, 0.14, 1.4, 14], "600 K": [0.014, 0.14, 1.4, 15], "900 K": [0.015, 0.15, 1.5, 15]}, "conductivity_over_relaxation_time_by_axis_1e18_per_ohm_m_s": {"a": {"300 K": [0.017, 0.17, 1.7, 18], "600 K": [0.019, 0.19, 1.9, 19], "900 K": [0.019, 0.19, 1.9, 20]}, "c": {"300 K": [0.0064, 0.064, 0.64, 6.3], "600 K": [0.0057, 0.057, 0.57, 5.6], "900 K": [0.005, 0.05, 0.5, 4.8]}}, "fermi_level_below_the_valence_band_top_eV": {"300 K": [-0.18, -0.12, -0.06, 0.02], "600 K": [-0.39, -0.27, -0.15, -0.02], "900 K": [-0.62, -0.44, -0.26, -0.07]}, "conductivity_mass_in_electron_masses": {"300 K": [2.1, 2.1, 2.1, 2.0], "600 K": [1.9, 1.9, 1.9, 1.9], "900 K": [1.9, 1.9, 1.9, 1.9]}, "seebeck_mass_in_electron_masses": {"300 K": [9.4, 9.4, 9.3, 8.8], "600 K": [7.3, 7.3, 7.3, 6.9], "900 K": [6.0, 6.0, 5.9, 5.7]}, "highest_power_factor_over_relaxation_time_1e10_W_per_m_K2_s": {"300 K": 51, "600 K": 87, "900 K": 110}, "doping_at_that_power_factor_per_cm3": {"300 K": 1e+21, "600 K": 1e+21, "900 K": 1e+21}, "seebeck_coefficient_at_that_power_factor_microvolt_per_K": {"300 K": 190, "600 K": 244, "900 K": 269}, "gap_of_these_bands_eV": 2.43}, "structure": {"cell": {"a": 2.966, "c": 17.148}, "sites": [["Cu", "3a", 0, 0, 0], ["Ga", "3b", 0, 0, 0.5], ["O", "6c", 0, 0, 0.1079]], "relaxed_in": "r²SCAN", "starting_structure": "a calculated one from the Materials Project"}, "ground_state": {"method": "r²SCAN", "program": "dft", "energy_above_hull_meV_per_atom": 0, "magnetic_order": "none"}, "notes_on_the_results": {"notes": ["The bands are r²SCAN's, corrected by a fit to HSE06's own levels at 76 k-points. Near the edges the fit misses a point that is left out of it by about 2 meV, on average.", "The bands have a gap of 2.43 eV, against a gap of 1.29 eV in r²SCAN with spin–orbit coupling.", "Within 0.3 eV of their top, the valence bands have maxima at a point near k = (0.26, 0.37, 1.03) (2 valleys). Here k is in the reciprocal axes of the conventional cell. Valleys with a barrier of under 15 meV between them count as one.", "The highest power factor is sought among the dopings of 10¹⁷ to 10²¹ per cm³ that give the coefficient the carriers' own sign, and leave the Fermi level within 0.5 eV of the gap. At 300, 600 and 900 K it is still rising at one of those limits."]}, "run_times": {"this_property": ["r²SCAN+SOC single point with band energies, 7 runs (4 atoms, 256 k-points): from 8 s (bands at 28 k-points) to 18 s (bands at 148 k-points) on 4 vCPUs, summing to 91 s.", "Gaussian-process model of a hybrid's correction to the bands, 3 runs: 1 to 2 s each on 4 vCPUs (AMD EPYC), summing to 5 s.", "HSE06+SOC single point with band energies, 2 runs (4 atoms, 196 k-points, light settings): 6.0 min (bands at 28 k-points) and 7.9 min (bands at 20 k-points) on 16 vCPUs.", "BoltzTraP2, band interpolation and Boltzmann transport (4 atoms, 2 bands, 488 irreducible k-points): 14 s on 4 vCPUs (AMD EPYC).", "BoltzTraP2, band interpolation and search for valleys (4 atoms, 2 bands, 488 irreducible k-points): 11 s on 4 vCPUs (AMD EPYC).", "Together these used 3.8 vCPU-hours."]}}